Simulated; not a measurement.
{"material": "amorphous Al₀.₈Hf₀.₂O₁.₆ on monolayer WS₂", "family": "amorphous insulators on monolayer channels", "design": {"channel": "WS2", "host": "Al", "guest": "Hf", "share": 0.2, "nitrogen": 0}, "what": "one cell of amorphous Al₀.₈Hf₀.₂O₁.₆", "formula": "Al36Hf9O72", "method": "Quenched from the melt with the learned potential PET-MAD, which also gave the vibrations, and relaxed with its cell in r²SCAN (our DFT code). The gap with vibrations is from one snapshot, so its difference from the gap at rest is noisy. A gap is at Γ. It passes over one filled level for every 20 anions, and up to as many empty ones that are spread over fewer than ten atoms. Our DFT code is version 0.2.0, and VASP is version 6.6.1, in our patched build r10. PET-MAD gives forces in two ways, as the gradient of its energy and by a quicker direct prediction, which needn't agree with it. This cell was quenched with the gradient, and the glasses in the method's own check against measurements with the direct forces. The optical permittivity is from r²SCAN in VASP.", "check_against_measurements": {"summary": "This method failed its check, against 20 barriers for holes by photoemission on MoS₂ and WS₂ of one or more layers. A change of insulator was 1.31 eV off (root mean square), where 0.5 was allowed and predicting no change gives 1.28. The values were 1.0 eV off, and the worst, one each of TiO₂ and ZnO, 2.5 eV. Three changes of channel on silica were 0.95 eV off, against 0.57. Six conduction edges by internal photoemission were from 0.4 eV too low to 1.4 eV too high. These figures are from before hydrogen was tethered to the anions in the melt. The channel's gap, which the barrier for electrons subtracts, is unchecked, as are the density, the permittivity and the bonds.", "properties": {}}, "caveats": ["By our own rule, a cell is partly crystallised if its cations' strongest Bragg peak is over half a perfect crystal's. Glassy ones have 0.15 to 0.4 of it, and some lie between.", "The hybrid's gaps of these glasses can miss those of real films by about 2 eV either way. Silica's is 9.9 eV against a measured 8.9 (Afanas'ev and Stesmans, 2000)."], "quench_ps": 13.8, "partly_crystallised": false, "density_g_cm3": 4.587, "optical_permittivity_zz": 3.053, "gap_ev": {"r2scan": 4.734, "hse06": 5.803, "dielectric_dependent_pbe0": 7.321, "dielectric_dependent_pbe0_with_vibrations": 7.048}, "cations": {"Al": {"anions_around": 4.583, "median_bond_angstrom": 1.822}, "Hf": {"anions_around": 6.556, "median_bond_angstrom": 2.094}}, "largest_force_left_ev_angstrom": 0.025, "structure_from_learned_potential": {"lattice_angstrom": [[11.145, 0.0, 0.0], [0.0, 11.145, 0.0], [0.0, 0.0, 11.145]], "sites_fractional": [["O", 0.4598, 0.8752, 0.2127], ["O", 0.2553, 0.3127, 0.5734], ["O", 0.7921, 0.3144, 0.5493], ["O", 0.6967, 0.264, 0.1114], ["Al", 0.2619, 0.1557, 0.6423], ["O", 0.6795, 0.6316, 0.8983], ["O", 0.8128, 0.151, 0.3238], ["Al", 0.2662, 0.6805, 0.4577], ["Al", 0.5126, 0.2208, 0.7746], ["Al", 0.5275, 0.5699, 0.4131], ["O", 0.8823, 0.7294, 0.0008], ["Al", 0.1557, 0.9672, 0.4323], ["Al", 0.3, 0.3409, 0.1495], ["O", 0.1913, 0.2117, 0.7768], ["Al", 0.7572, 0.7655, 0.3422], ["O", 0.4616, 0.3181, 0.16], ["Al", 0.9555, 0.1167, 0.3868], ["Al", 0.8072, 0.717, 0.8577], ["Al", 0.0749, 0.1744, 0.1306], ["Al", 0.5828, 0.6154, 0.7731], ["O", 0.2318, 0.4653, 0.217], ["O", 0.6609, 0.2383, 0.7015], ["O", 0.594, 0.1576, 0.8993], ["O", 0.6204, 0.7526, 0.6982], ["Al", 0.5228, 0.863, 0.7492], ["Al", 0.117, 0.3621, 0.7832], ["O", 0.583, 0.2585, 0.4158], ["O", 0.2366, 0.7969, 0.7558], ["O", 0.5157, 0.4771, 0.2862], ["O", 0.5541, 0.4373, 0.9615], ["O", 0.2595, 0.815, 0.0907], ["Al", 0.5076, 0.4846, 0.1187], ["O", 0.956, 0.3488, 0.7139], ["Hf", 0.9489, 0.9062, 0.0094], ["Hf", 0.4056, 0.9189, 0.0286], ["O", 0.0435, 0.9192, 0.8687], ["Al", 0.1068, 0.5282, 0.2892], ["Al", 0.4773, 0.7293, 0.2548], ["O", 0.3999, 0.2547, 0.904], ["O", 0.4461, 0.8403, 0.878], ["O", 0.1714, 0.6589, 0.3395], ["O", 0.1873, 0.6348, 0.94], ["O", 0.0009, 0.9735, 0.4226], ["O", 0.2754, 0.4292, 0.7807], ["O", 0.0748, 0.0208, 0.0927], ["Al", 0.8172, 0.2686, 0.2079], ["Hf", 0.1644, 0.2712, 0.4199], ["O", 0.5878, 0.9735, 0.0245], ["O", 0.2786, 0.0231, 0.9283], ["O", 0.8367, 0.4406, 0.9388], ["O", 0.3152, 0.2821, 0.3184], ["O", 0.6184, 0.6892, 0.3137], ["Hf", 0.5466, 0.18, 0.0739], ["Al", 0.1888, 0.9373, 0.8279], ["Hf", 0.2416, 0.6162, 0.7772], ["O", 0.848, 0.1974, 0.858], ["Hf", 0.2473, 0.6131, 0.0974], ["O", 0.4396, 0.8948, 0.6168], ["O", 0.088, 0.5268, 0.7384], ["O", 0.8083, 0.0145, 0.0351], ["O", 0.6593, 0.5251, 0.6657], ["Al", 0.9202, 0.3112, 0.9504], ["Al", 0.9089, 0.3806, 0.4562], ["O", 0.8009, 0.8751, 0.8227], ["Al", 0.8353, 0.2342, 0.6896], ["O", 0.4458, 0.0503, 0.412], ["O", 0.2071, 0.1055, 0.4944], ["O", 0.8359, 0.0669, 0.6729], ["O", 0.682, 0.5312, 0.448], ["O", 0.4778, 0.369, 0.7129], ["O", 0.429, 0.1389, 0.6573], ["O", 0.7766, 0.7673, 0.5041], ["O", 0.3955, 0.0775, 0.1314], ["O", 0.4312, 0.5848, 0.8061], ["Al", 0.9425, 0.5096, 0.6939], ["Al", 0.7338, 0.5274, 0.2824], ["Al", 0.9398, 0.681, 0.1447], ["Al", 0.3924, 0.0066, 0.2758], ["O", 0.0588, 0.4236, 0.3926], ["O", 0.0717, 0.3323, 0.9279], ["Al", 0.4999, 0.033, 0.5562], ["Al", 0.4117, 0.4252, 0.8797], ["O", 0.6182, 0.9871, 0.7297], ["Al", 0.6911, 0.9714, 0.1452], ["O", 0.4586, 0.4422, 0.4958], ["Al", 0.1521, 0.9011, 0.1701], ["O", 0.2852, 0.5862, 0.5872], ["O", 0.2333, 0.9607, 0.2917], ["O", 0.0723, 0.1742, 0.2868], ["Al", 0.4637, 0.3361, 0.3413], ["Hf", 0.6225, 0.3669, 0.5779], ["O", 0.6568, 0.0176, 0.5019], ["Al", 0.6573, 0.1205, 0.3745], ["O", 0.0178, 0.8187, 0.1601], ["O", 0.4135, 0.6825, 0.3972], ["Hf", 0.7379, 0.0563, 0.8661], ["O", 0.0543, 0.5778, 0.1486], ["O", 0.2224, 0.0055, 0.6896], ["O", 0.8566, 0.6433, 0.7248], ["O", 0.8977, 0.522, 0.5411], ["Al", 0.2558, 0.1862, 0.9227], ["O", 0.8271, 0.3956, 0.3065], ["O", 0.7632, 0.8832, 0.2458], ["O", 0.9881, 0.2353, 0.4863], ["Al", 0.3499, 0.432, 0.6232], ["O", 0.8445, 0.6487, 0.2701], ["Al", 0.2867, 0.8774, 0.6314], ["Al", 0.7687, 0.6147, 0.575], ["O", 0.937, 0.2493, 0.1032], ["O", 0.6109, 0.0811, 0.2285], ["O", 0.3404, 0.4581, 0.0288], ["Hf", 0.7555, 0.9176, 0.6284], ["O", 0.2143, 0.2286, 0.0758], ["O", 0.4331, 0.6367, 0.135], ["O", 0.6739, 0.5206, 0.1345], ["O", 0.2214, 0.8326, 0.4994], ["Al", 0.7014, 0.4943, 0.9809]]}, "structure_after_r2scan": {"lattice_angstrom": [[11.586, -0.195, -0.02], [-0.195, 11.082, 0.318], [-0.02, 0.318, 10.529]], "sites_fractional": [["O", 0.4176, 0.8854, 0.2598], ["O", 0.2468, 0.3135, 0.5914], ["O", 0.7978, 0.3146, 0.5695], ["O", 0.7108, 0.3094, 0.0909], ["Al", 0.2592, 0.1517, 0.6527], ["O", 0.6837, 0.6187, 0.8999], ["O", 0.8114, 0.1613, 0.3252], ["Al", 0.2829, 0.6828, 0.4424], ["Al", 0.4976, 0.2053, 0.7813], ["Al", 0.5401, 0.571, 0.4035], ["O", 0.8687, 0.7543, 0.0071], ["Al", 0.1497, 0.9746, 0.4133], ["Al", 0.309, 0.3441, 0.1642], ["O", 0.2125, 0.1956, 0.8096], ["Al", 0.7655, 0.7756, 0.3386], ["O", 0.4535, 0.2787, 0.1911], ["Al", 0.9527, 0.1232, 0.3815], ["Al", 0.7992, 0.7257, 0.8621], ["Al", 0.072, 0.2135, 0.1037], ["Al", 0.5853, 0.6109, 0.7717], ["O", 0.199, 0.4476, 0.1904], ["O", 0.6396, 0.2179, 0.7138], ["O", 0.5738, 0.1115, 0.9122], ["O", 0.6031, 0.7512, 0.6837], ["Al", 0.5062, 0.855, 0.7329], ["Al", 0.1375, 0.3438, 0.8012], ["O", 0.5986, 0.2631, 0.4179], ["O", 0.2147, 0.787, 0.7568], ["O", 0.5132, 0.4773, 0.2739], ["O", 0.5642, 0.4195, 0.9696], ["O", 0.258, 0.8061, 0.1062], ["Al", 0.5248, 0.5219, 0.11], ["O", 0.9878, 0.3306, 0.729], ["Hf", 0.9326, 0.9379, 0.0125], ["Hf", 0.4088, 0.8924, 0.045], ["O", 0.0218, 0.9191, 0.8631], ["Al", 0.0968, 0.5216, 0.2782], ["Al", 0.5047, 0.7656, 0.2511], ["O", 0.4126, 0.2492, 0.9231], ["O", 0.4358, 0.8496, 0.8723], ["O", 0.1991, 0.6379, 0.3139], ["O", 0.2109, 0.6228, 0.9605], ["O", 0.0017, 0.9806, 0.4127], ["O", 0.281, 0.4239, 0.7975], ["O", 0.0561, 0.053, 0.0782], ["Al", 0.8228, 0.2812, 0.2015], ["Hf", 0.1622, 0.2809, 0.4214], ["O", 0.576, 0.8631, 0.1079], ["O", 0.2433, 0.9887, 0.963], ["O", 0.8456, 0.4353, 0.89], ["O", 0.3138, 0.3209, 0.3433], ["O", 0.6275, 0.7056, 0.3217], ["Hf", 0.5554, 0.2177, 0.0646], ["Al", 0.1667, 0.9214, 0.8337], ["Hf", 0.2372, 0.6068, 0.7838], ["O", 0.8564, 0.1797, 0.8321], ["Hf", 0.275, 0.6181, 0.1249], ["O", 0.4173, 0.8918, 0.6002], ["O", 0.0869, 0.5213, 0.7676], ["O", 0.7717, 0.0118, 0.0076], ["O", 0.6646, 0.522, 0.6704], ["Al", 0.9229, 0.2985, 0.9188], ["Al", 0.9132, 0.3876, 0.4694], ["O", 0.7713, 0.8778, 0.8003], ["Al", 0.8914, 0.2119, 0.6581], ["O", 0.4329, 0.0922, 0.4016], ["O", 0.199, 0.1106, 0.4906], ["O", 0.8215, 0.0612, 0.6366], ["O", 0.6911, 0.5236, 0.4409], ["O", 0.4762, 0.3634, 0.7229], ["O", 0.4159, 0.132, 0.6605], ["O", 0.7839, 0.7624, 0.5075], ["O", 0.4051, 0.0696, 0.0959], ["O", 0.4399, 0.5791, 0.8108], ["Al", 0.9376, 0.5021, 0.739], ["Al", 0.7568, 0.5316, 0.2824], ["Al", 0.9443, 0.7003, 0.1449], ["Al", 0.3749, 0.0319, 0.2674], ["O", 0.0587, 0.4305, 0.412], ["O", 0.0729, 0.3114, 0.9521], ["Al", 0.49, 0.0359, 0.548], ["Al", 0.4209, 0.4222, 0.8846], ["O", 0.5952, 0.9851, 0.698], ["Al", 0.6858, 0.9655, 0.1418], ["O", 0.4715, 0.4371, 0.4991], ["Al", 0.1589, 0.9299, 0.1269], ["O", 0.2905, 0.5824, 0.5853], ["O", 0.22, 0.9976, 0.2639], ["O", 0.0583, 0.2084, 0.2797], ["Al", 0.4693, 0.3324, 0.3525], ["Hf", 0.6319, 0.3602, 0.5878], ["O", 0.6343, 0.0036, 0.4713], ["Al", 0.6599, 0.1282, 0.3619], ["O", 0.0282, 0.8368, 0.1458], ["O", 0.4272, 0.6765, 0.3906], ["Hf", 0.7199, 0.0646, 0.8238], ["O", 0.0181, 0.5726, 0.1512], ["O", 0.215, 0.9987, 0.694], ["O", 0.8607, 0.6485, 0.7373], ["O", 0.9023, 0.516, 0.5671], ["Al", 0.2848, 0.1515, 0.9627], ["O", 0.8436, 0.402, 0.3071], ["O", 0.7845, 0.9076, 0.2492], ["O", 0.979, 0.2262, 0.5075], ["Al", 0.3556, 0.4307, 0.6245], ["O", 0.8495, 0.6645, 0.2771], ["Al", 0.2701, 0.8744, 0.6254], ["Al", 0.7829, 0.6091, 0.5855], ["O", 0.9188, 0.246, 0.0866], ["O", 0.6232, 0.0966, 0.2018], ["O", 0.3763, 0.4646, 0.0544], ["Hf", 0.7352, 0.9075, 0.6062], ["O", 0.2305, 0.2248, 0.0942], ["O", 0.4508, 0.6685, 0.1257], ["O", 0.6881, 0.5351, 0.1323], ["O", 0.2167, 0.832, 0.4792], ["Al", 0.7174, 0.4666, 0.9833]]}, "run_times": ["r²SCAN and HSE06 on the channel in our DFT code, 2 runs (3 to 12 atoms): 22 to 28 s each on 16 vCPUs (AMD EPYC, Intel Xeon).", "melt and quench of the film with PET-MAD, 16 runs (142 atoms): 1,001 to 2,588 s each on 4 vCPUs (AMD EPYC, Intel Xeon).", "relaxation of the sheet on the film with PET-MAD and D3, 16 runs (178 atoms): 310 to 1,304 s each on 4 vCPUs (AMD EPYC, Intel Xeon).", "r²SCAN+rVV10 relaxation of the stack in our DFT code, 16 runs (178 atoms): 63 to 173 s each on 16 vCPUs (AMD EPYC, Intel Xeon).", "melt, quench and vibrations of the glass with PET-MAD, on its energy's gradient, 6 runs (117 atoms): 4,605 to 6,360 s each on 4 vCPUs (AMD EPYC).", "r²SCAN relaxation of the glass in our DFT code, 6 runs (117 atoms): 74 to 332 s each on 16 vCPUs (AMD EPYC).", "levels of the glass in our DFT code, once with HSE06 and twice with dielectric-dependent PBE0, 6 runs (117 atoms): 200 to 386 s each on 16 vCPUs (AMD EPYC)."]}